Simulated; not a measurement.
{"formula": "CuMg2AlSe4", "space_group": "I-42m", "property": "phonon spectrum", "method": {"name": "harmonic phonons by finite displacements in r²SCAN", "program": "The DFT code for the forces and phonopy 4.13 for the interpolation, with our own scripts for the force constants and sums", "known_error": "In our tests of r²SCAN on insulators without moments, the highest optical frequency at Γ, without any longitudinal shift, was typically 1.3% from the measured one (91 crystals) and the entropy at 298 K 1.2% (62), with nine in ten within about 6 and 4%, but one soft polar mode was 30% too low."}, "notes": ["The force constants are from frozen waves at 4 distinct wavevectors, on a superlattice that is at least 11 Å across.", "The LO–TO splitting is from Born charges and ε∞ found by perturbation theory with r²SCAN.", "The optical frequencies at Γ are without the shift of the longitudinal modes.", "The sums over the modes are given whether or not the crystal survives to each temperature, and leave out anharmonicity and thermal expansion.", "An instability between the calculated wavevectors could be missed, as could a weak one to a uniform strain.", "The Debye temperature is that of a Debye spectrum with the same mean frequency, and can lie far from the usual one, which rests on the sound waves.", "The dispersion's lines are in the reciprocal axes of the conventional cell, and run from Γ up to the wave that doubles the primitive cell. A point with * is interpolated, which is least sure for the lowest branches, and can make a real mode imaginary. At ζ = 0 the longitudinal modes have their shift for that direction.", "Wavevectors q are in the reciprocal axes of the conventional cell.", "The remaining notes are on the crystal's structure and ground state.", "r²SCAN puts Cu's and Ag's filled d levels too high, so such a compound's gap is typically 0.6 to 1.1 eV too narrow, and can close."], "structure": {"cell": {"a": 5.767, "c": 11.493}, "sites": [["Cu", "2a", 0, 0, 0], ["Mg", "4d", 0, 0.5, 0.25], ["Al", "2b", 0, 0, 0.5], ["Se", "8i", 0.2457, 0.2457, 0.3844]], "relaxed_in": "r²SCAN", "starting_structure": "a calculated one from the Alexandria database"}, "values": {"has_imaginary_modes": false, "highest_frequency_cm-1": 379, "optical_frequencies_at_gamma_cm-1": [68, 68, 82, 103, 118, 118, 154, 154, 165, 166, 168, 200, 278, 278, 287, 287, 289, 299, 348, 348, 349], "highest_longitudinal_frequency_at_gamma_cm-1": 379, "frequencies_at_zone_boundary_cm-1": {"q = (0, 0, 1)": [51, 51, 70, 72, 72, 78, 94, 94, 121, 132, 154, 154, 164, 182, 191, 276, 276, 284, 290, 290, 346, 359, 363, 363], "q = (1/2, 1/2, 0)": [54, 55, 58, 60, 62, 71, 92, 108, 138, 148, 149, 161, 162, 184, 192, 276, 279, 289, 293, 299, 303, 356, 356, 361], "q = (1/2, 0, 1/2)": [55, 60, 71, 73, 80, 90, 108, 113, 126, 131, 143, 152, 170, 175, 191, 281, 281, 290, 290, 291, 306, 337, 356, 375]}, "dispersion_cm-1": {"(ζ, 0, 0)": {"ζ = 0": [0, 0, 0, 68, 68, 82, 103, 118, 118, 154, 157, 165, 166, 167, 200, 278, 285, 287, 289, 297, 299, 348, 349, 379], "ζ = 1/4*": [35, 40, 58, 71, 73, 84, 95, 113, 120, 143, 151, 163, 170, 174, 195, 278, 285, 287, 290, 295, 299, 343, 351, 378], "ζ = 1/2*": [55, 65, 65, 70, 87, 90, 102, 114, 120, 138, 141, 155, 168, 176, 190, 282, 284, 288, 290, 291, 303, 338, 356, 374], "ζ = 3/4*": [57, 60, 64, 75, 81, 84, 94, 100, 133, 133, 148, 151, 170, 172, 190, 279, 282, 284, 290, 291, 326, 349, 360, 369], "ζ = 1": [51, 51, 70, 72, 72, 78, 94, 94, 121, 132, 154, 154, 164, 182, 191, 276, 276, 284, 290, 290, 346, 359, 363, 363]}, "(ζ, ζ, 0)": {"ζ = 0": [0, 0, 0, 68, 68, 82, 103, 118, 118, 154, 157, 165, 166, 167, 200, 278, 285, 287, 289, 297, 299, 348, 349, 379], "ζ = 1/8*": [21, 29, 46, 67, 73, 83, 97, 116, 118, 149, 151, 167, 168, 172, 198, 278, 286, 286, 289, 297, 299, 346, 350, 377], "ζ = 1/4*": [38, 53, 64, 69, 84, 87, 92, 101, 117, 141, 148, 166, 174, 175, 194, 277, 285, 288, 289, 296, 301, 344, 355, 371], "ζ = 3/8*": [51, 59, 59, 63, 77, 78, 87, 110, 124, 145, 148, 162, 170, 181, 192, 277, 281, 289, 292, 297, 303, 350, 360, 362], "ζ = 1/2": [54, 55, 58, 60, 62, 71, 92, 108, 138, 148, 149, 161, 162, 184, 192, 276, 279, 289, 293, 299, 303, 356, 356, 361]}, "(0, 0, ζ)": {"ζ = 0": [0, 0, 0, 68, 68, 82, 103, 118, 118, 154, 154, 165, 167, 168, 200, 278, 278, 287, 287, 289, 342, 348, 348, 362], "ζ = 1/4*": [18, 18, 33, 68, 68, 82, 99, 115, 115, 154, 154, 166, 167, 168, 198, 278, 278, 288, 288, 288, 342, 350, 350, 362], "ζ = 1/2*": [35, 35, 60, 69, 69, 85, 90, 107, 107, 154, 154, 160, 165, 174, 195, 277, 277, 287, 289, 289, 344, 356, 356, 361], "ζ = 3/4*": [46, 46, 70, 70, 70, 82, 98, 98, 102, 147, 154, 154, 164, 180, 192, 276, 276, 285, 290, 290, 346, 360, 361, 361], "ζ = 1": [51, 51, 70, 72, 72, 78, 94, 94, 121, 132, 154, 154, 164, 182, 191, 276, 276, 284, 290, 290, 346, 359, 363, 363]}}, "density_of_states": {"bin_width_cm-1": 20, "percent_of_modes": [0, 1, 7, 12, 8, 6, 3, 9, 10, 4, 0, 0, 0, 4, 17, 3, 1, 8, 4]}, "mean_frequency_cm-1": 188, "mean_frequency_by_element_cm-1": {"Cu": 102, "Mg": 254, "Al": 309, "Se": 147}, "debye_temperature_of_the_mean_frequency_K": 361, "widest_gap_cm-1": 76, "branch_groups": [{"branches": 15, "range_cm-1": [0, 200], "kinetic_energy_percent": {"Se": 68, "Cu": 20}}, {"branches": 9, "range_cm-1": [276, 379], "kinetic_energy_percent": {"Mg": 53, "Al": 28, "Se": 19}}], "zero_point_energy_meV_per_atom": 35.0, "vibrational_free_energy_meV_per_atom": {"50 K": 34, "100 K": 30, "200 K": 11, "298 K": -18, "600 K": -150, "1000 K": -385}, "vibrational_entropy_J_per_K_mol_atoms": {"50 K": 4.3, "100 K": 11.8, "200 K": 24.3, "298 K": 33.0, "600 K": 49.7, "1000 K": 62.3}, "isochoric_heat_capacity_J_per_K_mol_atoms": {"50 K": 7.5, "100 K": 14.5, "200 K": 20.9, "298 K": 22.9, "600 K": 24.4, "1000 K": 24.7}, "isochoric_specific_heat_at_298_K_J_per_g_K": 0.403, "mean_on_site_force_constant_N_per_m": {"Cu": 47, "Mg": 102, "Al": 168, "Se": 130}, "rms_displacement_along_one_axis_at_298_K_Å": {"Cu": 0.143, "Mg": 0.117, "Al": 0.102, "Se": 0.104}, "rms_displacement_along_one_axis_at_0_K_Å": {"Cu": 0.057, "Mg": 0.06, "Al": 0.053, "Se": 0.044}, "rms_displacement_by_axis_at_298_K_Å": {"Cu": {"c": 0.149, "perpendicular to c": 0.14}, "Mg": {"c": 0.116, "perpendicular to c": 0.118}, "Al": {"c": 0.1, "perpendicular to c": 0.103}, "Se": {"c": 0.104, "perpendicular to c": 0.105}}}, "ground_state": {"method": "r²SCAN", "program": "dft", "energy_above_hull_meV_per_atom": 18, "magnetic_order": "none"}, "notes_on_the_results": {"notes": ["The zone's boundary is listed only where a wave doubles the cell. The softest mode there has 53% of its kinetic energy on Se and 39% on Cu, and moves the atoms mostly perpendicular to c. Cu moves furthest."]}, "run_times": {"this_property": ["r²SCAN single point, 11 runs (8 atoms, 128 k-points): 17 to 30 s each on 4 vCPUs (AMD EPYC), summing to 4.6 min.", "r²SCAN single point, 24 runs (16 atoms, 64 k-points): 14 to 34 s each on 16 vCPUs (AMD EPYC), summing to 8.3 min.", "r²SCAN DFPT permittivity and Born charges with their ground state (8 atoms, 75 k-points, further k-points of its own for the field's response): 65 s on 4 vCPUs (AMD EPYC).", "phonopy, phonon spectrum and thermal properties from given force constants (8 atoms): 3 s on 4 vCPUs (AMD EPYC).", "phonopy, phonon density of states from given force constants (8 atoms): 2 s on 4 vCPUs (AMD EPYC).", "phonopy, phonon dispersion from given force constants (8 atoms): 2 s on 4 vCPUs (AMD EPYC).", "Together these used 2.6 vCPU-hours."]}}